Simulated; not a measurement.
{"step": "CH3C(C)CH* → CH3CC* + CH*", "face": "CoAl(110)", "about": "Part of a network of reactions for the thermal atomic layer deposition of CoAl on itself. The slab was cut from the crystal at rev-vdW-DF2's lattice (a = 2.839 Å), and is 6.2 Å thick, with its lowest 50% of atoms held and Al and Co outermost. It's the face that NiAl and RhAl have lowest in rev-vdW-DF2, and its surface energy is 5% above that of CoAl's own lowest, (210), at the middle of the film's range of chemical potentials. In rev-vdW-DF2's tests of this slab with Cl, CO and an adatom, a finer k-mesh than the energies' moved an energy of adsorption by up to 0.02 eV (0.8%), a wider cell (where the site was the same) by 0.006 eV (0.3%), and more held layers by 0.04 eV (1.9%), where the percentages are of those energies' mean size. The clean slab has no moment in rev-vdW-DF2, but r²SCAN+rVV10 has a magnetic state that is 41 meV an atom lower, which isn't used.", "method": "Plane-wave PAW DFT in our DFT code. rev-vdW-DF2 made the structures and vibrations, from starts that learned potentials proposed, and r²SCAN+rVV10, optB88-vdW and RPBE are single points on those structures. optB88-vdW is close kin to rev-vdW-DF2, so their agreement shows little, and RPBE has no dispersion, so it binds large fragments too weakly. A star marks what is adsorbed. Each fragment is alone in its cell on a clean face, where a film that grows is crowded and rough. Energies are electronic, with no zero-point energy unless they say so. The slab is Al32Co32, with its lowest 32 atoms held, in a cell of 0.91 nm² by 22.5 Å, with a dipole correction. Its k-mesh is 2×2 shifted for structures and 3×3 shifted for energies, which are extrapolated from a Gaussian smearing of 0.2 eV. Each energy had a search for lower electronic states. rev-vdW-DF2's also tested for a magnet, and the other methods have spin only where it found one. Wavenumbers are with the slab held still, so by the reduced mass the stretch of a bond to one of its atoms is too low, by up to about half where that atom is much the lighter. Reactants and products are each at their lowest found, and apart, from runs that aren't among those timed here. Atoms count as bonded within 1.22 times the sum of their covalent radii plus 0.1 Å, and hollows of different stacking aren't told apart.", "search": "The learned potential PET-MAD began 18 scans and 40 guesses with the bonds half made, and refined the lowest, which it also tried at 24 other places. Another learned potential climbed from 32 copies of the lowest tops. DFT tried 4 of the lowest paths, and a lower one may exist. Moves between sites and conformers are taken to be faster than the step. One calculator jumped between all these structures, which is the likely cause of any warning on its trajectory's energy.", "known_errors": ["Against 15 barriers of small molecules on Ru, Rh, Ir and NiAl, derived from measurements (three are those of functionals that match molecular beams, one of them RPBE), the mean absolute error was 0.41 eV (46% of the mean size) in rev-vdW-DF2, 0.50 (55%) in r²SCAN+rVV10, 0.35 (39%) in optB88-vdW and 0.16 (18%) in RPBE. On average rev-vdW-DF2 put the 7 from the gas 0.56 eV (77%) too low, the 5 splittings on the surface 0.29 eV (31%) too low and the 3 recombinations 0.28 eV (22%) too high. In rev-vdW-DF2, 29 differences between them of over 0.2 eV (0.87 on average) were 58% off, and 86% had the right sign. So rev-vdW-DF2 missed our pass mark (0.2 eV and 25%, with differences under 50% off and 85% right in sign). RPBE met it. Trends between faces are barely tested. No measured case had a halogen, a precursor or a large ligand, or was on Mo or a silicide.", "A random 162 steps were searched again on PET-MAD alone, about three times as hard and from another seed. In rev-vdW-DF2 its top was over 0.1 eV lower (about 14% of a typical barrier) in 24, and that much higher in 11. Only 10 of the lower ones were converged saddles that lead to the products, and those were at most 0.5 eV lower.", "As a test of the program alone, VASP made r²SCAN+rVV10 single points on the same structures for 1099 steps of smaller fragments without spin. Its barriers differed from our DFT code's by a mean 0.004 eV (0.6% of their mean size), and by at most 0.03."], "outcome": "The top is a saddle that was converged on DFT's forces, with a negative curvature along its mode. DFT relaxations from its two sides gave the structures before and after it. Those could stop at 0.05 eV/Å, so either may be a shelf and no true minimum.", "top_above_the_reactants_eV": {"rev-vdW-DF2": 0.66, "r²SCAN+rVV10": 0.62, "optB88-vdW": 0.72, "RPBE": 0.62, "range": "0.10 eV, 15% of their mean size (0.10 eV without RPBE)"}, "reaction_energy_eV": {"rev-vdW-DF2": -0.43, "r²SCAN+rVV10": -0.56, "optB88-vdW": -0.38, "RPBE": -0.56, "range": "0.18 eV, 37% of their mean size (0.18 eV without RPBE)", "signs": "agree"}, "rates": {"about": "By transition-state theory, at kT/h over the highest in free energy of the top and the two sides, with no tunnelling, diffusion or count of equivalent paths. Where two fragments meet, a constant is per site, and is to be multiplied by both coverages. The adsorbate's atoms vibrate harmonically on a rigid slab, with imaginary modes and those under 50 cm⁻¹ raised to that, which understates the entropy of what is loosely bound.", "°C": [200, 300, 400], "forward": {"rev-vdW-DF2_zero_point_change_to_the_top_eV": -0.05, "rev-vdW-DF2_prefactor_over_the_top_at_300_°C_per_s": "6.3e+12", "log10_rate_constant_per_s": {"rev-vdW-DF2": [6.2, 7.4, 8.3], "r²SCAN+rVV10": [6.8, 7.9, 8.6], "optB88-vdW": [5.6, 6.9, 7.8], "RPBE": [6.7, 7.8, 8.6], "range": [1.2, 1.0, 0.8], "range_without_RPBE": [1.2, 1.0, 0.8]}}, "backward": {"rev-vdW-DF2_zero_point_change_to_the_top_eV": 0.01, "rev-vdW-DF2_prefactor_over_the_top_at_300_°C_per_s": "1.1e+12", "log10_rate_constant_per_s": {"rev-vdW-DF2": [0.3, 2.4, 3.8], "r²SCAN+rVV10": [-0.6, 1.6, 3.2], "optB88-vdW": [0.1, 2.2, 3.7], "RPBE": [-0.7, 1.5, 3.1], "range": [1.0, 0.9, 0.7], "range_without_RPBE": [0.9, 0.8, 0.6]}}}, "in_rev-vdW-DF2": {"apart": {"CH3C(C)CH*": "C to 1 Al and 2 Co; C to 1 Co; C to 1 Al and 1 Co", "CH*": "C to 2 Al and 2 Co", "CH3CC*": "C to 1 Al and 2 Co; C to 1 Al and 1 Co"}, "along_the_path": {"before": {"eV_against_the_top_on_the_structures_mesh": -0.52, "parting_C2–C3_Å": 1.42, "bonded": "C to 1 Al and 2 Co; C to 1 Al; C to 2 Al and 1 Co"}, "top": {"eV_against_the_top_on_the_structures_mesh": 0.0, "parting_C2–C3_Å": 1.93, "bonded": "C to 1 Al and 2 Co (×2); C to 1 Al and 1 Co"}, "after": {"eV_against_the_top_on_the_structures_mesh": -1.08, "parting_C2–C3_Å": 3.44, "bonded": "C to 1 Al and 2 Co; C to 1 Al and 1 Co; C to 2 Al and 2 Co"}}, "at_the_top": {"bonds_to_the_slab_Å": {"C1–Co(s)": [1.79, 1.97], "C1–Al(s)": [2.16], "C2–Al(s)": [2.18], "C2–Co(s)": [2.29], "C3–Co(s)": [1.92, 2.1], "C3–Al(s)": [1.97]}, "own_bonds_Å": {"C1–C2": 1.38, "C3–H4": 1.09, "C2–C5": 1.5, "C5–H6": 1.1, "C5–H7": 1.1, "C5–H8": 1.1}, "bader_charge_e": -1.63, "bader_charges_e": {"C1": -0.69, "C2": -0.33, "C3": -0.8, "H4": 0.07, "C5": 0.06, "H6": 0.02, "H7": 0.02, "H8": 0.03}, "work_function_eV": {"clean": 5.0, "with_it": 4.43}, "d_band_centre_of_the_bonded_atoms_when_clean_eV": -0.72, "largest_move_of_a_slab_atom_Å": 0.33, "wavenumbers_cm-1": "331i 110 146 219 257 320 345 385 457 602 610 623 924 931 1002 1027 1345 1397 1419 1429 2922 2989 3021 3045", "structure_Å": "C1 0.00 0.00 1.13; C2 -1.27 -0.11 1.65; C3 -2.53 1.28 1.20; H4 -2.74 1.59 2.22; C5 -1.73 -0.66 2.97; H6 -2.79 -0.94 2.94; H7 -1.59 0.10 3.76; H8 -1.14 -1.55 3.23; Al(s) -1.38 0.80 -0.33; Co(s) 1.06 0.69 -0.14; Co(s) -0.57 -1.47 -0.06; Co(s) -2.29 2.95 -0.07; Co(s) -3.85 0.82 -0.12"}}, "run_times": ["a search for a fragment's poses with the learned potential PET-MAD (72 atoms): 505 s on 16 vCPUs (AMD EPYC).", "a search for a step's saddles with the learned potential PET-MAD (72 atoms): 467 s on 16 vCPUs (AMD EPYC).", "rev-vdW-DF2 search for a saddle and its ends in our DFT code, with the learned potential PET-MAD choosing the steps, 2 runs (72 atoms): 415 to 474 s each on 16 vCPUs (AMD EPYC).", "rev-vdW-DF2 relaxation of a slab in our DFT code (64 atoms): 17 s on 16 vCPUs (AMD EPYC).", "rev-vdW-DF2 single point on a slab in our DFT code, with a search for lower electronic states, 3 runs (64 to 72 atoms): 11 to 552 s each on 16 vCPUs (AMD EPYC).", "r²SCAN+rVV10 single point on a slab in our DFT code, with a search for lower electronic states, 2 runs (64 to 72 atoms): 62 to 108 s each on 16 vCPUs (AMD EPYC).", "optB88-vdW single point on a slab in our DFT code, with a search for lower electronic states, 2 runs (64 to 72 atoms): 23 to 40 s each on 16 vCPUs (AMD EPYC).", "RPBE single point on a slab in our DFT code, with a search for lower electronic states, 2 runs (64 to 72 atoms): 15 to 31 s each on 16 vCPUs (AMD EPYC).", "searches for saddles and their ends with a learned potential, and not DFT (72 atoms): 18 s on one shared H100.", "rev-vdW-DF2 force constants of an adsorbate by finite differences in our DFT code, 2 runs (72 atoms): 291 to 300 s each on 16 vCPUs (AMD EPYC)."]}